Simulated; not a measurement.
{"formula": "Y3RuSn3", "space_group": "C2/m", "property": "Mössbauer parameters", "of": {"nucleus": "99Ru"}, "method": {"name": "r²SCAN", "program": "dft", "known_error": "In our tests its isomer shifts missed 11 measured ones by 0.06 mm/s on average, of a range of 1.9."}, "notes": ["The parameters are for atoms at rest. Velocities are for the γ ray of 89.4 keV. The coupling is eQVzz, for the excited level's tabulated quadrupole moment Q of +231 mb (Stone, IAEA, INDC(NDS)-0833, 2021).", "The hyperfine field rests on the calculated magnetic order, leaves out its orbital and dipolar parts, which can be as large, and isn't given as a value. In our tests on two oxides, with parallel spins, it was 0.9 and 2.9 times the measured one.", "The isomer shift is against Ru metal, from the density at the nucleus by a straight line that is fitted to the measured shifts of 11 sites. Four of those are complex ions, which we calculated in salts of our own choice. We haven't compared this nucleus's calculated couplings with measured ones.", "Spin–orbit coupling is left out, which can move the gradients at and beside Sn. In our tests it moved some heavy elements' by next to nothing, and Bi's in Bi₂Se₃ by over half.", "The gradients are those of the magnetic state, whose order, uneven filling of the orbitals or slight distortion can give a site a gradient or an asymmetry that the structure's symmetry forbids."], "caution": "The crystal's structure or ground state is in some doubt; see the notes after the results.", "structure": {"cell": {"a": 11.139, "b": 4.441, "c": 15.002, "beta": 108.68}, "sites": [["Y", "4i", 0.0216, 0, 0.3822], ["Y", "4i", 0.1009, 0, 0.9225], ["Y", "4i", 0.2361, 0, 0.2419], ["Ru", "4i", 0.2596, 0, 0.6163], ["Sn", "4i", 0.3506, 0, 0.4638], ["Sn", "4i", 0.3756, 0, 0.923], ["Sn", "4i", 0.4776, 0, 0.7652]], "relaxed_in": "r²SCAN", "starting_structure": "a calculated one from the Alexandria database"}, "values": {"sites": {"Ru": {"isomer_shift_mm_per_s": -0.37, "quadrupole_coupling_mm_per_s": 0.39, "Vzz_1e21_V_per_m2": 4.99, "asymmetry": 0.01, "Vzz_axis": "towards a neighbouring Sn", "contact_hyperfine_field_T": null}}}, "ground_state": {"method": "r²SCAN", "program": "dft", "energy_above_hull_meV_per_atom": 24, "magnetic_order": "ferromagnetic", "kind_of_order_is_decided_in_this_method": false}, "notes_on_the_results": {"notes": ["At Ru the calculation gives a contact hyperfine field of +0.5 T, counted as positive along the crystal's net spin moment.", "By Löwdin's projections, Ru's d orbitals hold 7.60 electrons, and dxy + dx²−y² − (dxz + dyz)/2 − dz² is −0.05, with z along the axis of Vzz. These counts move charge from anions to cations, so they compare only between sites with like neighbours, and to about 0.03 electron. A positive imbalance makes Vzz more positive, but uneven p orbitals, which aren't counted, often outweigh it.", "The remaining notes are on the crystal's structure and ground state.", "The magnetic order is undecided, since the lowest states are too close to rank with confidence. DFT often gives a metal weak moments that the real one lacks, so this one's may not be real."]}, "run_times": {"this_property": ["r²SCAN single point with electric field gradients, 2 runs (14 atoms, spin-polarised): 73 s (288 k-points) and 3.4 min (576 k-points) on 16 vCPUs.", "r²SCAN single point (14 atoms, 288 k-points, spin-polarised): 83 s on 16 vCPUs (AMD EPYC).", "Together these used 95 vCPU-minutes."]}}